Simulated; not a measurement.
{"formula": "Y2GaSbO7", "space_group": "Imma", "property": "spin–orbit splittings at the band edges", "method": {"name": "r²SCAN with spin–orbit coupling", "program": "dft", "known_error": "In our tests on 11 semiconductors with no atom heavier than tellurium, r²SCAN's split-off energies were typically 5% under the measured ones (in Carrier and Wei, arXiv:cond-mat/0403409), while its gaps are usually too narrow, and its spin splittings have had only one test against measurement (Sakano et al., arXiv:1205.3005)."}, "notes": ["The bands, and so the gap, were made self-consistent with spin–orbit coupling, with no atom moved.", "The crystal has an inversion, which with time reversal keeps every level twofold, so no band's spins are split.", "The remaining notes are on the crystal's structure and ground state.", "The gap in r²SCAN is typically 20 to 30% too narrow, by our tests."], "values": {"r²SCAN_gap_without_the_coupling_eV": 3.39, "r²SCAN_gap_with_the_coupling_eV": 3.39, "valence_top_at": "Γ", "conduction_bottom_at": "Γ", "valence_spin_splitting_meV": 0, "valence_spin_splitting_coefficient_α_eV_Å": 0, "conduction_spin_splitting_meV": 0, "conduction_spin_splitting_coefficient_α_eV_Å": 0}, "structure": {"cell": {"a": 7.149, "b": 7.274, "c": 10.174}, "sites": [["Y", "4a", 0, 0, 0], ["Y", "4c", 0.25, 0.25, 0.25], ["Ga", "4d", 0.25, 0.25, 0.75], ["Sb", "4b", 0, 0, 0.5], ["O", "4e", 0, 0.25, 0.1263], ["O", "4e", 0, 0.25, 0.4194], ["O", "4e", 0, 0.25, 0.8331], ["O", "16j", 0.2046, 0.0391, 0.6257]], "relaxed_in": "r²SCAN", "starting_structure": "a guess, made by putting other elements into another crystal's structure, and relaxing or resizing it with learned potentials"}, "ground_state": {"method": "r²SCAN", "program": "dft", "energy_above_hull_meV_per_atom": 2, "magnetic_order": "none"}, "notes_on_the_results": {"notes": ["Without the coupling, neither edge is a threefold level that lies clear of the other bands, so no split-off energy is given."]}, "run_times": {"this_property": ["r²SCAN+SOC single point with band energies (22 atoms, 48 k-points, with a search for the band edges over many further k-points): 29 s on 16 vCPUs (AMD EPYC)."]}}